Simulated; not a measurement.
{"formula": "La2Cu5Zn12", "space_group": "R-3m", "property": "Bader charges", "method": {"name": "r²SCAN, with Bader's analysis of the density", "program": "our DFT code", "known_error": "In our tests on over 100 crystals, our DFT code's and VASP's mean charges of an element differed by 0.01 e in the median, and by about 0.3 e at most, in perchlorates, where our DFT code's match a calculation with all the electrons."}, "notes": ["Sites are numbered by element in the order of the structure's list, and are given only where an element's atoms differ by 0.05 e or more.", "A Bader charge is not an oxidation state: in a salt it's usually smaller, and in an alloy it also counts how the atoms share the space.", "Our own script averages the atoms' charges, and gives any maximum of the density on a bond between two like atoms of a non-metal or metalloid to those atoms.", "Electrons between the atoms, as in an electride, count as an atom's unless the density has a maximum there."], "structure": {"cell": {"a": 8.896, "c": 12.956}, "sites": [["La", "6c", 0, 0, 0.3401], ["Cu", "6c", 0, 0, 0.1001], ["Cu", "9d", 0.5, 0, 0.5], ["Zn", "18f", 0.2839, 0, 0], ["Zn", "18h", 0.1624, 0.8376, 0.1791]], "relaxed_in": "r²SCAN", "starting_structure": "a calculated one from the Alexandria database"}, "values": {"mean_charges_e": {"La": 1.41, "Cu": -0.25, "Zn": -0.13}, "charges_of_unlike_sites_e": {"Cu1": -0.16, "Cu2": -0.31, "Zn1": -0.1, "Zn2": -0.16}, "mean_basin_volumes_Å3": {"La": 21.9, "Cu": 13.8, "Zn": 15.2}}, "ground_state": {"method": "r²SCAN", "program": "our DFT code", "energy_above_hull_meV_per_atom": 20, "magnetic_order": "none"}, "run_times": {"this_property": ["Our DFT code, r²SCAN single point with Bader charges (19 atoms, 400 k-points): 29 s on 16 vCPUs (AMD EPYC)."]}}